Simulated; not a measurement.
{"step": "Ge• + NH₃ → Ge–NH₂ + H", "site": "a dangling bond on Ge, backed by two Si and one Ge", "place": "0.9 Å into the Si₀.₅Ge₀.₅ from interface 1, relaxed Si₀.₅Ge₀.₅(001) under SiO₂", "stack": "SiO₂ on relaxed Si₀.₅Ge₀.₅(001)", "series": ["a molecule that passivates one dangling bond and frees an H atom (at H106, a dangling bond on Ge, backed by two Si and one Ge) in a stack of SiO₂ on relaxed Si₀.₅Ge₀.₅(001), by the molecule", "the step X• + NH₃ → X–NH₂ + H (X is the site's own atom), at the dangling bonds in a stack of SiO₂ on relaxed Si₀.₅Ge₀.₅(001)", "X• + NH₃ → X–NH₂ + H (X is the site's own atom), at the dangling bond that H106 leaves in a stack of SiO₂ on relaxed Si₀.₇₅Ge₀.₂₅(001), and in stacks of the same bonding, by the channel's share of Ge"], "model": "The clean cell has 212 atoms and is 11.1 × 11.1 Å in the plane. It repeats 18 Å of Si₀.₅Ge₀.₅ and 12 Å of amorphous SiO₂, with no vacuum. In the plane the Si₀.₅Ge₀.₅ has r²SCAN's lattice constant (a = 5.550 Å). The alloy is ordered, but its atoms that bond to the film's anions are all Si, and those that bear H are Ge. Its band edges are those of a 16-atom cell, which in r²SCAN lay within 0.06 eV (about 10% of the gap) of the mean of six random 64-atom ones. The film is one small, fully bonded network of about 2.2 g/cm³, which stands in for the glass. The channel's atoms with one, two and three bonds to O number 5, 2 and 1 at interface 1, and 4, 3 and 2 at interface 2. The cell is one of 48 networks that were annealed by switching bonds under a model of springs, with four H atoms on chosen sorts of site. The learned potential PET-MAD relaxed the lowest, and r²SCAN chose among eight for a low energy, a clean gap, a small field in the channel and a usual density. The cell was aged until 47 anneals and pushes with PET-MAD proposed nothing that r²SCAN put 0.01 eV lower. r²SCAN then relaxed its atoms and its period. A real interface has many local structures, and this is only one.", "method": "Plane-wave PAW DFT in our DFT code, with waves that fade out about a cutoff of 510 eV and end at 561, the one k-point (¼, ¼, ¼) and 0.01 eV of Gaussian smearing. A model of springs sketched routes for this step, with its possible partners and the sides from which they meet. PET-MAD and another learned potential followed those, and proposed 7 routes. The meta-GGA r²SCAN took a single point at each one's top, and relaxed the ends of each, with all atoms free in a fixed lattice. It ran a climbing-image nudged elastic band of five inner images on 1 of them. The screened hybrid HSE06 then relaxed that route's ends and band again. The values in the double range-separated hybrid HISS and the long-range corrected hybrid LC-ωPBE are single points on HSE06's structures. The values in r²SCAN+rVV10 and the GGA RPBE are single points on r²SCAN's structures. The periodic images of each stage's fitted dipole are removed by this study's own model of layered dielectrics. Every functional's start, top and end were solved with a search for lower electronic states. This is one step at one site of one model, and another mechanism can be lower. The energies have no vibrations, tunnelling or temperature.", "known_errors": "Against 10 measured activation energies of H₂'s reaction with dangling bonds and of the H's loss, with zero-point terms, HSE06 was 0.35 eV off on average (16% of their size). That missed our marks, but beat predicting no change between like cases. The others' mean misses were: HISS 0.36 eV (17%), r²SCAN 0.39 eV (18%). At the Si and Ge of a channel, its barriers counted from H₂ in the gas were on average 0.33 eV too low (21%), and its energies to free an H atom 0.48 eV too high (18%). Some of the measured barriers count from H₂ dissolved in the oxide, which could move that first error by 0.1 eV (6%) either way. Those are all in Si, SiGe, SiC or SiO₂, and no other material's, passivant's or step's energy was checked. In 162 cases drawn at random, a wider search from another seed found a top over 0.1 eV lower in r²SCAN for 11, by up to 1.05 eV (65% of its barrier). In 124 cases, VASP's r²SCAN barrier on the same structures differed by 0.01 eV on average (0.9%). A site alone was relaxed once from the clean stack's structure, with no search for lower forms. ", "notes": ["In HSE06 and r²SCAN the step between the relaxed ends differs from its name, as Ge102–N213 is bonded at both ends.", "In HSE06 and r²SCAN the H that is given off ends bonded to Si90, and not as a free atom.", "In HSE06, HISS, r²SCAN, r²SCAN+rVV10 and RPBE the start has an electron in the stack's own bands, or on atoms further from the site. Its energy then may depend on this thin cell, so no barrier or reaction energy uses it.", "In LC-ωPBE the start has spin or a change of bonds elsewhere in the stack. Its energy then depends on this thin cell, so no barrier or reaction energy uses it."], "conventions": "The reaction energy is the end's less the start's. Each is this route's own local minimum, with the reactants or the products side by side, and their lowest form can lie well under it. Atoms keep their numbers in the clean stack, but for added ones and the site's own H, which follow those, and z runs across the layers. Each near atom is given in one periodic image, so a bond may cross the cell's edge. An IAO charge is an atom's charge in our DFT code's intrinsic atomic orbitals.", "bonds_in_HSE06": {"broken": ["N213–H216"], "formed": ["Si90–H216"]}, "reverse_barrier_eV": {"HSE06": 0.1, "HISS": 0.18, "LC-ωPBE": 0.22, "r²SCAN": 0.09, "r²SCAN+rVV10": 0.09, "RPBE": 0.03}, "eV over the neutral dangling bond alone and NH₃ in the gas": {"top": {"HSE06": 1.15, "HISS": 1.24, "LC-ωPBE": 1.3, "r²SCAN": 0.84, "r²SCAN+rVV10": 0.59, "RPBE": 1.47}, "end": {"HSE06": 1.04, "HISS": 1.05, "LC-ωPBE": 1.08, "r²SCAN": 0.75, "r²SCAN+rVV10": 0.5, "RPBE": 1.44}}, "paths": {"HSE06": {"distance_along_it_angstrom": [0.0, 0.7, 1.38, 2.17, 2.78, 3.39, 4.04], "uncorrected_energy_eV": [0.0, 0.01, 0.04, 0.2, 1.23, 1.15, 1.12], "lengths_angstrom": {"Si90–H216": [3.46, 3.08, 2.78, 2.4, 1.7, 1.54, 1.53], "Ge102–N213": [2.0, 1.99, 1.99, 1.99, 1.87, 1.85, 1.85], "N213–H216": [1.02, 1.02, 1.02, 1.03, 1.65, 2.15, 2.35]}}, "r²SCAN": {"distance_along_it_angstrom": [0.0, 0.75, 1.61, 2.32, 2.99, 3.59, 4.24], "uncorrected_energy_eV": [0.0, 0.02, 0.03, 0.13, 1.1, 1.04, 1.01], "lengths_angstrom": {"Si90–H216": [3.56, 3.13, 2.81, 2.51, 1.71, 1.55, 1.53], "Ge102–N213": [2.01, 2.0, 2.01, 2.0, 1.88, 1.86, 1.86], "N213–H216": [1.02, 1.02, 1.02, 1.03, 1.64, 2.14, 2.36]}}}, "hydrogen's_vibrations_in_r²SCAN": {"moving_atoms_with_all_others_held": ["H216"], "harmonic_modes_per_cm": {"start": [1053, 1193, 3237], "top": ["304i", 804, 869], "end": [569, 617, 1898]}, "zero_point_energy_to_add_eV": {"barrier": {"H": -0.236, "D": -0.167}, "reverse_barrier": {"H": -0.087, "D": -0.062}, "reaction_energy": {"H": -0.149, "D": -0.105}}}, "electrons_in_HSE06": {"gap of Si₀.₅Ge₀.₅, eV": 0.93, "start": {"iao_charges": {"N213": -0.65, "H214": 0.34, "H215": 0.34, "H216": 0.32, "Ge102": 0.16}, "hirshfeld_spins": {"Si74": 0.02, "Ge77": 0.02, "Si80": 0.02, "Si85": 0.02}}, "top": {"iao_charges": {"N213": -0.76, "H214": 0.32, "H215": 0.3, "H216": 0.04, "Ge102": 0.23}, "hirshfeld_spins": {"H216": 0.13, "Si97": 0.12, "Ge82": 0.11, "N213": 0.1}, "localised orbitals over the valence edge of Si₀.₅Ge₀.₅": [{"eV": 0.32, "spin": "up", "filling": 1.0, "largest_shares": {"H216": 0.14, "Ge82": 0.12, "Si97": 0.11, "Si90": 0.07}}]}, "end": {"iao_charges": {"N213": -0.86, "H214": 0.3, "H215": 0.29, "H216": -0.08, "Ge102": 0.27}, "hirshfeld_spins": {"Ge82": 0.26, "H216": 0.1, "Si90": 0.09, "Si97": 0.08}, "localised orbitals over the valence edge of Si₀.₅Ge₀.₅": [{"eV": 0.52, "spin": "down", "filling": 0.0, "largest_shares": {"Ge82": 0.23, "H216": 0.1, "Si90": 0.07, "Si97": 0.07}}]}}, "ends_in_HSE06": {"start": [{"atom": "N213", "bonds_angstrom": {"H215": 1.018, "H214": 1.019, "H216": 1.021, "Ge102": 2.001}, "bond_angles_degrees": [106.2, 106.9, 107.8, 110.0, 110.3, 115.3]}, {"atom": "H214", "bonds_angstrom": {"N213": 1.019}}, {"atom": "H215", "bonds_angstrom": {"N213": 1.018}}, {"atom": "H216", "bonds_angstrom": {"N213": 1.021}}, {"atom": "Ge102", "bonds_angstrom": {"N213": 2.001, "Si105": 2.405, "Si94": 2.413, "Ge91": 2.484}, "bond_angles_degrees": [100.0, 103.5, 109.6, 110.2, 110.6, 122.0]}], "end": [{"atom": "N213", "bonds_angstrom": {"H215": 1.01, "H214": 1.011, "Ge102": 1.854}, "bond_angles_degrees": [106.6, 107.0, 112.0]}, {"atom": "H214", "bonds_angstrom": {"N213": 1.011}}, {"atom": "H215", "bonds_angstrom": {"N213": 1.01}}, {"atom": "H216", "bonds_angstrom": {"Si90": 1.528}}, {"atom": "Ge102", "bonds_angstrom": {"N213": 1.854, "Si105": 2.404, "Si94": 2.413, "Ge91": 2.498}, "bond_angles_degrees": [99.4, 106.3, 106.5, 111.7, 114.5, 118.1]}]}, "near_atoms_in_HSE06_angstrom": {"start": {"H216": [-1.41, -0.97, 0.41], "N213": [-1.68, -0.27, 1.1], "Si90": [1.59, -0.22, -1.15], "H214": [-0.84, 0.02, 1.6], "H215": [-2.28, -0.74, 1.78], "Si97": [0.81, -2.26, -0.09], "Si81": [0.21, 1.21, -2.47], "O155": [0.93, -0.06, 2.55], "Ge102": [-2.7, 1.21, 0.22], "O195": [0.58, -2.33, 1.58], "Ge91": [-1.17, 2.67, -1.09], "Si98": [2.98, 1.18, 0.19], "O189": [2.06, 1.99, 1.34], "Si133": [1.13, 1.52, 2.57], "O158": [-0.37, 2.1, 2.46], "Si117": [1.63, -1.52, 2.52], "Ge89": [-1.16, -2.99, -1.28], "Ge86": [-2.65, -1.52, -2.57], "Si94": [-4.09, -0.08, -1.27], "O212": [-4.0, -2.12, 1.08], "Si105": [-3.61, 2.45, 2.06], "O178": [-2.55, -2.41, 3.26], "O209": [-2.52, 3.52, 2.6], "Si141": [-3.49, -3.21, 2.17], "Si101": [-5.24, -1.53, 0.12], "O150": [-4.27, 1.71, 3.35], "O143": [-4.76, 3.21, 1.25]}, "top, those over 0.1 Å from the start": {"H216": [0.0, 0.0, 0.0], "N213": [-1.42, -0.15, 0.84], "Si90": [1.37, -0.17, -0.98], "H214": [-1.14, -0.04, 1.8], "H215": [-1.78, -1.09, 0.73], "Si97": [0.8, -2.36, -0.03], "O155": [1.0, -0.09, 2.65]}, "end, those over 0.1 Å from the start": {"H216": [0.41, 0.51, 0.07], "N213": [-1.61, -0.37, 0.89], "Si90": [1.4, -0.07, -0.94], "H214": [-0.99, -0.12, 1.65], "H215": [-2.26, -1.04, 1.26], "O155": [1.02, -0.08, 2.65], "Ge102": [-2.6, 1.08, 0.29], "O189": [2.16, 2.01, 1.46]}}, "run_times": ["r²SCAN relaxation in our DFT code (212 atoms): 49 s on 16 vCPUs (AMD EPYC).", "r²SCAN single point with a search for lower states in our DFT code, 5 runs (211 to 215 atoms): 142 to 377 s each on 16 vCPUs (AMD EPYC, Intel Xeon, Intel Xeon 6975P-C).", "sketches of the reaction's routes from a model of springs, 2 runs: 6 to 7 s each on 2 vCPUs (AMD EPYC).", "searches for saddles and their ends with a learned potential, and not DFT, 2 runs (215 atoms): 82 s each on one shared H100.", "r²SCAN single point in our DFT code, 13 runs (215 atoms): 66 to 246 s each on 16 vCPUs (AMD EPYC, Intel Xeon).", "r²SCAN relaxation of a reaction's end in our DFT code, 27 runs (211 to 215 atoms): 149 to 785 s each on 16 vCPUs (AMD EPYC, AMD EPYC 9755, Intel Xeon).", "search of the reaction's routes with the learned potential PET-MAD, 2 runs (215 atoms): 677 to 789 s each on 16 vCPUs (AMD EPYC, Intel Xeon).", "r²SCAN relaxation of a reaction's end in our DFT code (215 atoms): 19 s on one H100.", "r²SCAN elastic band in our DFT code, 2 runs (215 atoms): 1,016 to 1,769 s each on 32 vCPUs (AMD EPYC, Intel Xeon).", "HSE06 relaxation in our DFT code (212 atoms): 384 s on 16 vCPUs (AMD EPYC).", "HSE06 single point with a search for lower states in our DFT code (212 atoms): 36 s on one H100.", "HSE06 relaxation of a reaction's end in our DFT code, 2 runs (215 atoms): 1,084 to 1,354 s each on 16 vCPUs (AMD EPYC 9755, Intel Xeon).", "HSE06 elastic band in our DFT code (215 atoms): 6,192 s on 32 vCPUs (AMD EPYC).", "HSE06 single point with a search for lower states in our DFT code, 3 runs (215 atoms): 545 to 1,566 s each on 32 vCPUs (AMD EPYC, Intel Xeon).", "HSE06 relaxation of a reaction's end in our DFT code (211 atoms): 19 s on one H200.", "HSE06 single point with a search for lower states in our DFT code (211 atoms): 31 s on one H200.", "HISS single point with a search for lower states in our DFT code, 3 runs (215 atoms): 767 to 1,162 s each on 32 vCPUs (Intel Xeon).", "HISS single point with a search for lower states in our DFT code, 2 runs (211 to 212 atoms): 56 to 61 s each on one H200.", "RPBE single point with a search for lower states in our DFT code, 5 runs (211 to 215 atoms): 116 to 232 s each on 16 vCPUs (AMD EPYC, AMD EPYC 9755, Intel Xeon).", "r²SCAN+rVV10 single point with a search for lower states in our DFT code, 5 runs (211 to 215 atoms): 106 to 623 s each on 16 vCPUs (AMD EPYC, Intel Xeon, Intel Xeon 6975P-C, Intel Xeon Platinum 8259CL).", "LC-ωPBE single point with a search for lower states in our DFT code, 3 runs (215 atoms): 2,085 to 2,217 s each on 32 vCPUs (AMD EPYC, Intel Xeon).", "LC-ωPBE single point with a search for lower states in our DFT code, 2 runs (211 to 212 atoms): 64 to 68 s each on one H200.", "r²SCAN displacements of hydrogen in our DFT code, 3 runs (215 atoms): 376 to 555 s each on 16 vCPUs (AMD EPYC, AMD EPYC 9755, Intel Xeon 6975P-C)."]}